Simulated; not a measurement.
{"formula": "Fe4Rh5Pd2", "space_group": "C2/m", "property": "relaxed structure and formation energy", "method": {"name": "r²SCAN", "program": "dft", "known_error": "On magnetic metals in our tests, it missed measured formation enthalpies by 0.08 eV per atom and volumes by 2% on average. Its competing phases and elements may have used any of our builds. Put on one zero, their energies agreed within 0.13 meV per atom in nine of ten, but about one magnetic run in fifty ended in another state."}, "notes": ["A learned potential took the relaxation's first steps, and DFT finished it. No distortion of lower symmetry was looked for, except any that an order of spins or orbitals brings, so the crystal may be unstable against one.", "The hull is built from a list of measured and predicted phases of these elements, in the same method. Most of those were relaxed by a learned potential and then loosely by DFT, which in a few left the potential's cell as it was.", "In our tests the cohesive energies of 22 transition metals missed by 0.4 eV per atom on average, and a compound carries its elements' errors in proportion.", "The states at the Fermi level are averaged over about 0.1 eV.", "A label such as Fe1 counts that element's sites, in the structure's order.", "The formation energy is relative to ferromagnetic bcc Fe, fcc Rh and fcc Pd (ferromagnetic in r²SCAN, unlike the real metal; the moments lower that metal by about 10 meV per Pd atom).", "Our list of phases has no other structure of this formula, so none was compared.", "r²SCAN puts the magnetic metals Cr, Fe and Co too low in energy beside many of their compounds, so one that has been made can seem unstable, most of all where that element is among its competing phases. In our tests, the formation energies of CoSb, Co₂P, Zr₂Co, HfCo₂, FeGe, FeSi and Cr₃Si lay about 0.1 to 0.2 eV per atom above measured ones, but those of Pt's alloys with Cr or Fe (CrPt₃, FePt, FePt₃ and Fe₃Pt) lay about as far below.", "The calculation leaves out spin–orbit coupling, which is strong on Rh, and can change or remove the moments, and with them the order and any gap.", "r²SCAN can give a metal moments that are too large, or that the real one lacks, and can choose the wrong order."], "values": {"formation_energy_eV_per_atom": -0.1, "energy_above_hull_meV_per_atom": 85, "cohesive_energy_eV_per_atom": 5.01, "band_gap_eV": 0.0, "states_at_fermi_level_per_eV_per_atom": 0.61, "unenhanced_sommerfeld_coefficient_mJ_per_K2_per_mol_of_atoms": 1.44, "density_g_per_cm3": 10.39, "volume_Å3_per_atom": 13.81, "magnetic_order": "ferromagnetic", "kind_of_order_is_decided_in_this_method": true, "net_moment_μB_per_formula_unit": 18.99, "dimensions_of_bonding": 3, "is_polar": false, "nearest_neighbours_Å": {"Fe–Rh": 2.51, "Fe–Pd": 2.54}, "neighbours": {"Fe1": "7 Rh at 2.51 to 2.60 Å, 1 Pd at 2.54 Å and 2 Fe at 2.91 Å", "Fe2": "5 Rh (4 at 2.58 and 1 at 2.59 Å), 1 Fe at 2.58 Å and 4 Pd (2 at 2.60 and 2 at 2.97 Å)", "Rh1": "6 Fe (4 at 2.58 and 2 at 2.60 Å), 4 Pd (2 at 2.78 and 2 at 3.08 Å) and 4 Rh at 2.94 Å", "Rh2": "4 Fe (1 at 2.52, 2 at 2.57 and 1 at 2.59 Å), 3 Pd (1 at 2.74 and 2 at 2.84 Å) and 6 Rh at 2.78 to 2.99 Å", "Rh3": "5 Fe (2 at 2.51 and 3 at 2.58 Å), 2 Pd at 2.76 Å and 6 Rh at 2.78 to 2.99 Å", "Pd": "5 Fe (1 at 2.54, 2 at 2.60 and 2 at 2.97 Å), 1 Pd at 2.68 Å and 7 Rh at 2.74 to 3.08 Å"}, "lowest_mixture_of_other_formulas": [{"formula": "FeRh", "space_group": "Pm-3m", "share_of_atoms": 0.576, "formation_energy_eV_per_atom": -0.235, "structure_is_from": "the Materials Project"}, {"formula": "Fe2Pd7", "space_group": "Fmmm", "share_of_atoms": 0.234, "formation_energy_eV_per_atom": -0.157, "structure_is_by_analogy": true}, {"formula": "FeRh7", "space_group": "Fm-3m", "share_of_atoms": 0.191, "formation_energy_eV_per_atom": -0.065, "structure_is_from": "Alexandria"}], "energy_above_that_mixture_meV_per_atom": 85}, "structure": {"cell": {"a": 14.025, "b": 4.157, "c": 5.22, "beta": 93.16}, "sites": [["Fe", "4i", 0.1816, 0, 0.9224], ["Fe", "4i", 0.4614, 0, 0.2699], ["Rh", "2a", 0, 0, 0], ["Rh", "4i", 0.2804, 0, 0.3415], ["Rh", "4i", 0.3615, 0, 0.839], ["Pd", "4i", 0.0949, 0, 0.4817]], "relaxed_in": "r²SCAN", "before_relaxation": {"source": "a calculated one from the Alexandria database", "space_group": "C2/m", "cell": {"a": 13.755, "b": 3.826, "c": 5.919, "beta": 103.54}, "sites": [["Fe", "4i", 0.1839, 0, 0.9141], ["Fe", "4i", 0.4535, 0, 0.2622], ["Rh", "2a", 0, 0, 0], ["Rh", "4i", 0.274, 0, 0.3514], ["Rh", "4i", 0.3611, 0, 0.8301], ["Pd", "4i", 0.0901, 0, 0.4602]]}}, "run_times": {"relaxation_and_ground_state": ["The learned potential PET-OMat, first guess at the structure, which DFT may not use (11 atoms): 9 s on 4 vCPUs (AMD EPYC).", "r²SCAN single point, 3 runs: from 21 s (11 atoms, 72 k-points, spin-polarised) to 62 s (22 atoms, 36 k-points, spin-polarised) on 4 vCPUs (Intel Xeon), summing to 2.1 min.", "r²SCAN single point, 37 runs (spin-polarised): from 8 s (11 atoms, 288 k-points, light settings) to 2.2 min (22 atoms, 192 k-points, light settings) on 16 vCPUs, summing to 25 min.", "r²SCAN relaxation, 6 runs (spin-polarised): from 26 s (11 atoms, 280 k-points, 9 steps) to 2.2 min (22 atoms, 144 k-points, 6 steps) on 16 vCPUs, summing to 5.8 min.", "r²SCAN single point with band energies, 2 runs (11 atoms, 648 k-points, spin-polarised): 39 s (bands at 214 k-points) and 63 s (bands at 215 k-points) on 16 vCPUs (Intel Xeon).", "Together these used 8.8 vCPU-hours."]}}